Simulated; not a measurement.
{"formula": "Ba3ScBi3", "space_group": "Cmce", "property": "spin–orbit splittings at the band edges", "method": {"name": "r²SCAN with spin–orbit coupling", "program": "dft", "known_error": "In our tests on 11 semiconductors with no atom heavier than tellurium, r²SCAN's split-off energies were typically 5% under the measured ones (in Carrier and Wei, arXiv:cond-mat/0403409), while its gaps are usually too narrow, and its spin splittings have had only one test against measurement (Sakano et al., arXiv:1205.3005)."}, "notes": ["The bands, and so the gap, were made self-consistent with spin–orbit coupling, with no atom moved.", "The crystal has an inversion, which with time reversal keeps every level twofold, so no band's spins are split.", "Coordinates of k are in the reciprocal axes of the conventional cell.", "The remaining notes are on the crystal's structure and ground state.", "The ground state's band edges weren't searched for again with spin–orbit coupling, so its gap with that may be too wide. The ground state's two gaps alone don't show whether spin–orbit coupling has inverted the bands.", "Without spin–orbit coupling, the gap in r²SCAN+rVV10 of a compound of Pb, Bi or Po can be far wider than the real one, as it is in PbTe and Bi₂Te₃.", "With spin–orbit coupling a gap in r²SCAN+rVV10 is usually too narrow, unless the bands are inverted, so it needn't be nearer the real one than the gap without."], "caution": "Some of these results are doubtful; see the notes after them.", "values": {"r²SCAN_gap_without_the_coupling_eV": 0.94, "r²SCAN_gap_with_the_coupling_eV": 0.65, "valence_top_at": "zone-boundary point k = (1, 0, 0)", "conduction_bottom_at": "zone-boundary point k = (1, 0, 0)", "valence_spin_splitting_meV": 0, "valence_spin_splitting_coefficient_α_eV_Å": 0, "conduction_spin_splitting_meV": 0, "conduction_spin_splitting_coefficient_α_eV_Å": 0}, "structure": {"cell": {"a": 21.758, "b": 7.482, "c": 14.494}, "sites": [["Ba", "8f", 0, 0.1761, 0.1554], ["Ba", "16g", 0.177, 0.186, 0.8675], ["Sc", "8d", 0.4152, 0, 0], ["Bi", "8f", 0, 0.2226, 0.3973], ["Bi", "16g", 0.1604, 0.2053, 0.6221]], "relaxed_in": "r²SCAN+rVV10", "starting_structure": "a calculated one from the Alexandria database"}, "ground_state": {"method": "r²SCAN+rVV10", "program": "dft", "energy_above_hull_meV_per_atom": 8, "magnetic_order": "none"}, "notes_on_the_results": {"notes": ["In so narrow a gap the coupling may have inverted the bands, which this calculation doesn't check.", "Without the coupling, neither edge is a threefold level that lies clear of the other bands, so no split-off energy is given.", "The remaining notes are on the crystal's structure and ground state.", "The crystal lies 8 meV per atom above another structure of this formula, one built by analogy with a form of Ba₃ScSb₃, in space group P2_1/c."]}, "run_times": {"this_property": ["r²SCAN single point (28 atoms, 12 k-points): 39 s on 4 vCPUs (Intel Xeon).", "r²SCAN single point (28 atoms, 45 k-points): 26 s on 16 vCPUs (Intel Xeon).", "r²SCAN single point with band energies, 2 runs (28 atoms, 24 k-points): 22 s (bands at 4 k-points) and 2.1 min (bands at 29 k-points) on 16 vCPUs (Intel Xeon).", "r²SCAN+SOC single point with band energies (28 atoms, 12 k-points, with a search for the band edges over many further k-points): 89 s on 16 vCPUs (Intel Xeon).", "Together these used 73 vCPU-minutes."]}}